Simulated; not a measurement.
{"formula": "Nd5Co21B4", "space_group": "P6/mmm", "property": "electric field gradients and quadrupole couplings", "method": {"name": "r²SCAN", "program": "our DFT code", "known_error": "In our tests on 74 crystals, none a known magnet or with a U, 83 quadrupole couplings lay typically 10% from the measured ones, but small ones can be far off, and in four salts with nearly degenerate d orbitals Fe's Mössbauer splittings were mostly 1.6 to 3 times too large."}, "notes": ["The gradients are for atoms at rest. Vzz is the tensor's principal value of largest size. A coupling is the size of eQVzz/h, for the isotope's tabulated quadrupole moment Q (Stone, IAEA, INDC(NDS)-0833, 2021). A site's number counts its element's sites in the structure's order.", "In our tests on five metals of lanthanides with 4f in the core, each relaxed in both codes, our DFT code's and VASP's gradients at atoms other than the lanthanide and Pt differed by up to a quarter, and small ones and their asymmetries by more.", "Any hyperfine field from the 4f moments of Nd is left out.", "The remaining notes are on the crystal's structure and ground state.", "Nd is calculated as trivalent, with its 4f electrons held in the core, so their moment and levels are left out. Its PAW file is pslibrary's, regenerated with an added f projector that was set by agreement with VASP.", "r²SCAN puts the magnetic metals Cr, Fe and Co too low in energy beside many of their compounds, so one that has been made can seem unstable, most of all where that element is among its competing phases.", "r²SCAN can give a metal moments that are too large, or that the real one lacks, and can choose the wrong order."], "caution": "Some of these results are doubtful; see the notes after them.", "values": {"sites": {"Nd1": {"Vzz_1e21_V_per_m2": null}, "Nd2": {"Vzz_1e21_V_per_m2": null}, "Nd3": {"Vzz_1e21_V_per_m2": null}, "Co1": {"Vzz_1e21_V_per_m2": -3.18, "asymmetry": 0.7, "isotope": "59Co", "quadrupole_coupling_size_MHz": 32.3, "highest_NQR_line_MHz": 6.56}, "Co2": {"Vzz_1e21_V_per_m2": 3.87, "asymmetry": 0.89, "isotope": "59Co", "quadrupole_coupling_size_MHz": 39.3, "highest_NQR_line_MHz": 7.71}, "Co3": {"Vzz_1e21_V_per_m2": -2.85, "asymmetry": 0.28, "isotope": "59Co", "quadrupole_coupling_size_MHz": 29.0, "highest_NQR_line_MHz": 6.16}, "Co4": {"Vzz_1e21_V_per_m2": -1.77, "asymmetry": 0.17, "isotope": "59Co", "quadrupole_coupling_size_MHz": 18.0, "highest_NQR_line_MHz": 3.84}, "Co5": {"Vzz_1e21_V_per_m2": -1.59, "asymmetry": 0.28, "isotope": "59Co", "quadrupole_coupling_size_MHz": 16.2, "highest_NQR_line_MHz": 3.43}, "B": {"Vzz_1e21_V_per_m2": -0.41, "asymmetry": 0.12, "Vzz_axis": "at 38° to its shortest bond (to Co)", "isotope": "11B", "quadrupole_coupling_size_MHz": 0.4, "highest_NQR_line_MHz": 0.2}}}, "structure": {"cell": {"a": 5.102, "c": 17.368}, "sites": [["Nd", "1a", 0, 0, 0], ["Nd", "2e", 0, 0, 0.195], ["Nd", "2e", 0, 0, 0.391], ["Co", "2c", "1/3", "2/3", 0], ["Co", "3g", 0.5, 0, 0.5], ["Co", "4h", "1/3", "2/3", 0.3903], ["Co", "6i", 0.5, 0, 0.1119], ["Co", "6i", 0.5, 0, 0.2778], ["B", "4h", "1/3", "2/3", 0.1947]], "relaxed_in": "r²SCAN", "starting_structure": "a measured one from the Crystallography Open Database"}, "ground_state": {"method": "r²SCAN", "program": "our DFT code", "energy_above_hull_meV_per_atom": 70, "magnetic_order_without_4f_moments": "ferromagnetic", "kind_of_order_is_decided_in_this_method": false}, "notes_on_the_results": {"notes": ["In 10²¹ V/m², Vzz comes out as +13.0 (asymmetry 0.04) at Nd1, +21.7 (asymmetry 0.00) at Nd2 and +12.5 (asymmetry 0.07) at Nd3. That isn't given as a value, since the 4f electrons are frozen as a round shell, which leaves out their own gradient.", "Among the atoms of B, Vzz lies along 2 different directions.", "By Löwdin's projections, B's p orbital along the axis of Vzz holds 1.01 electrons, and the two across it 0.90 each on average. These counts move charge from anions to cations, so they compare only between sites with like neighbours, and to about 0.03 electron. In our tests an imbalance of under 0.2 electron followed the gradient poorly.", "At Co1, Co2, Co3, Co4 and Co5, a coarser mesh of k-points may change the gradient by up to a quarter, or by 0.04 × 10²¹ V/m² where it is small.", "The gradients are those of the magnetic state, whose order, uneven filling of the orbitals or slight distortion can give a site a gradient or an asymmetry that the structure's symmetry forbids. Where it makes a site's atoms differ, the largest is given. Vzz runs from +3.43 to +3.87 at Co2, from −1.77 to −0.24 at Co4 and from −1.59 to −0.42 at Co5. An NQR line leaves out the hyperfine field of that order, which would split it.", "Where the asymmetry is near 1, Vzz's sign and axis say little.", "The remaining notes are on the crystal's structure and ground state.", "The magnetic order is undecided, since no other order was obtained on this structure.", "A distortion to a lower symmetry shifts atoms by up to 0.03 Å, which is averaged out in the structure that is given."]}, "run_times": {"this_property": ["Our DFT code, r²SCAN single point with electric field gradients, with its SCF unconverged, 2 runs (30 atoms, spin-polarised): 6.3 min (128 k-points) and 17 min (300 k-points) on 16 vCPUs (Intel Xeon).", "Our DFT code, r²SCAN single point with electric field gradients, 2 runs (30 atoms, spin-polarised): 13 min (128 k-points) and 22 min (300 k-points) on 32 vCPUs (Intel Xeon).", "Our DFT code, r²SCAN single point (30 atoms, 300 k-points, spin-polarised): 22 min on 32 vCPUs (Intel Xeon).", "Together these used 36 vCPU-hours."]}}